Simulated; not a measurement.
{"title": "HF splitting its H–F bond over Ga and AsH, with NH₃ as the proton's relay, on GaAs(100)-(2×2), ending in As dimers with one H each", "sort": "an etchant's dissociation", "process": "chemical etching, by neutral molecules or atoms in a vacuum, with no ions, light or solvent", "equation": "*Ga + *AsH + HF(g) + NH₃(g) → *Ga–F + *AsH–H + NH₃(g)", "notation": "A star marks an atom that is bound to the rest of the solid, a dot a dangling bond, and (g) one molecule or atom in the gas.", "surface": "GaAs(100)-(2×2), ending in As dimers with one H each.", "molecules": ["HF, hydrogen fluoride", "NH₃, ammonia"], "series": [{"series": "A molecule parts over two of the surface's atoms (the etchant: HF; the surface: GaAs(100)-(2×2), ending in As dimers with one H each; the atoms to which its halves are drawn: Ga and AsH)", "what_changes": "the proton's relay", "here": "NH₃"}, {"series": "A molecule parts over two of the surface's atoms (the etchant: HF; the proton's relay: NH₃; the atoms to which its halves are drawn: a cation and AsH)", "what_changes": "the surface and its site", "here": "GaAs(100)-(2×2), ending in As dimers with one H each; Ga and AsH"}], "method": {"slab": "The slab was cut from the bulk crystal, with 9 atomic layers and a back of As dimers with one H each, which fills its bands. The lowest 4 layers and their H are held. For this record DFT relaxed all but the 36 held atoms of the slab's 80 (Ga₃₂As₄₀H₈), in a periodic cell of 11.30 by 11.30 Å at 90° (1.28 nm²) that is 30 Å high.", "dft": "Plane-wave PAW DFT, with a cutoff of 570 eV (around which the plane waves fade out), a 2×2 mesh of k-points shifted from Γ by 0.5 and 0.5 of a step, Gaussian smearing of 0.01 eV and a dipole correction. Each gas is one molecule in a box, at the same cutoff. Structures were converged on r²SCAN+rVV10's own forces, to 0.03 eV/Å unless a doubt says otherwise, by our optimiser, in which a learned potential only chooses the next point. Each energy is then a single point with a search for lower electronic states, magnetic ones included. The values in HSE06-D3(BJ), rev-vdW-DF2, RPBE and ωB97M-V are such single points on r²SCAN+rVV10's structures, and not those methods' own minima or saddles. RPBE has no dispersion term, so can put a state that dispersion binds, as it does a large adsorbed molecule, far too high.", "search": "Paths were searched with the potential PET-MAD (PET-MAD-S 1.6, learned from r²SCAN without spin), with D3(BJ) added. From 2 choices of reacting atoms it relaxed 157 poses with the bonds half made, tried to climb from 7 of them to saddles, and drove the bonds from 16 other starts, and found 16 paths, repeats included. The choices were of these sorts: over two bonded atoms; over two atoms that aren't bonded. 5 of the lowest paths were then tried in DFT. The record gives one that runs downhill from the gas if there is one, and otherwise the lowest, preferring those without side reactions. Each saddle has a negative curvature in DFT, and was followed down on both sides. A lower path, or another reaction altogether, may exist. Any barrier between the gas and the path's start wasn't searched for in DFT. Beside those counts, a second search from 24 new starts, with another learned potential, offered DFT two further paths. The path that is given came from it. The lowest product was also sought by a second search, from new starts.", "zero_point_terms": "They are harmonic, from the vibrations of 14 atoms at and around the reacting bonds, with all the others held.", "warnings": "The optimiser's points go through the program's interface for dynamics, which can warn of a trajectory's energy whenever the search jumps to an unrelated structure. A real change of electronic state at a given structure shows against its single point, and is then listed as a doubt."}, "known_errors": ["This sort of step hasn't been checked against measurements. Where 17 saddles from the same search were set against experiments, mostly for small molecules on silicon and metals, r²SCAN+rVV10's energy from the gas was off by 0.38 eV on average (70% of their mean size), and too low in 16.", "In a random 44 steps with a whole barrier, a harder search from another seed moved that by a mean 0.04 eV (3%), and lowered no highest saddle by over 0.05 eV, but in two it found only a barrier 0.3 or 0.5 eV (5 or 48%) higher. Of eight with a partial or stray path, it lowered one by 1.05 eV (75% of those barriers' mean). Of 11 with no barrier, it gave a saddle in one. ", "Energies are electronic ones, extrapolated to no smearing, with no zero-point, thermal or entropy terms and no spin–orbit coupling. They hold for this slab and coverage, and the slab's size wasn't varied for this case."], "doubts": ["Some of these results are doubtful; see the notes after them."], "reacting_bonds": {"mechanism_searched": "The molecule's F goes to Ga. Its H goes to AsH. The proton goes by way of NH₃, which takes it and gives up one of its own.", "site_and_mechanism": "over two bonded atoms", "bonds_to_form": ["Ga57–F81", "N83–H82", "As69–H84"], "bonds_to_break": ["F81–H82", "N83–H84"]}, "outcome": "One saddle was found on the path.", "values": [{"quantity": "barrier, for a later part of the step", "definition": "The energy of the saddle less that of the adsorbed complex. The path itself starts 0.69 eV above the latter, and no barrier between those two was calculated.", "eV": {"r²SCAN+rVV10": 0.97, "HSE06-D3(BJ)": 1.13, "rev-vdW-DF2": 0.94, "RPBE": 0.84, "ωB97M-V": 1.11}, "agreement": "The slab's 4 methods with dispersion span 0.19 eV, or 20% of r²SCAN+rVV10's value.", "zero_point_term_to_add_eV": {"r²SCAN+rVV10": -0.1}}, {"quantity": "saddle's energy from the gas, for a later part of the step", "definition": "The energy of the saddle less that of the reactants apart. It's negative where the saddle lies below the gas's level.", "eV": {"r²SCAN+rVV10": -0.18, "HSE06-D3(BJ)": 0.07, "rev-vdW-DF2": -0.08, "RPBE": 0.52, "ωB97M-V": 0.07}, "agreement": "The slab's 4 methods with dispersion disagree on the sign, and span 0.25 eV, or 139% of r²SCAN+rVV10's value. RPBE, without dispersion, has the opposite sign to r²SCAN+rVV10.", "zero_point_term_to_add_eV": {"r²SCAN+rVV10": 0.05}}, {"quantity": "reverse barrier, for a part of the step", "definition": "The energy of the saddle less that of the path's end.", "eV": {"r²SCAN+rVV10": 0.33, "HSE06-D3(BJ)": 0.26, "rev-vdW-DF2": 0.42, "RPBE": 0.52, "ωB97M-V": 0.55}, "agreement": "The slab's 4 methods with dispersion span 0.29 eV, or 88% of r²SCAN+rVV10's value.", "zero_point_term_to_add_eV": {"r²SCAN+rVV10": 0.03}}, {"quantity": "adsorption energy", "definition": "The energy of the adsorbed complex less that of the reactants apart. It's negative where the gas binds, before it reacts. Only places near the reacting sites were searched.", "eV": {"HSE06-D3(BJ)": -1.05, "rev-vdW-DF2": -1.02, "RPBE": -0.32, "ωB97M-V": -1.05}, "zero_point_term_to_add_eV": {"r²SCAN+rVV10": 0.14}}, {"quantity": "reaction energy", "definition": "The energy of the products apart less that of the reactants apart. It's negative where the step releases energy. The surface after was relaxed from this path's end, and may not be in its lowest form.", "eV": {"r²SCAN+rVV10": -0.25, "HSE06-D3(BJ)": 0.08, "rev-vdW-DF2": -0.27, "RPBE": -0.09, "ωB97M-V": -0.23}, "agreement": "The slab's 4 methods with dispersion disagree on the sign, and span 0.35 eV, or 140% of r²SCAN+rVV10's value. RPBE, without dispersion, has the same sign as r²SCAN+rVV10.", "zero_point_term_to_add_eV": {"r²SCAN+rVV10": -0.03}}, {"quantity": "reaction energy before anything leaves", "definition": "The energy of the path's end less that of the reactants apart.", "eV": {"r²SCAN+rVV10": -0.51, "HSE06-D3(BJ)": -0.19, "rev-vdW-DF2": -0.5, "RPBE": 0.01, "ωB97M-V": -0.48}, "agreement": "The slab's 4 methods with dispersion agree on the sign, and span 0.32 eV, or 63% of r²SCAN+rVV10's value.", "zero_point_term_to_add_eV": {"r²SCAN+rVV10": 0.02}}, {"quantity": "desorption energy of what leaves", "definition": "The energy of the products apart less that of the path's end. It includes the surface's relaxation afterwards, and no barrier to it was searched for.", "eV": {"r²SCAN+rVV10": 0.26, "HSE06-D3(BJ)": 0.27, "rev-vdW-DF2": 0.22, "RPBE": -0.09, "ωB97M-V": 0.26}, "agreement": "The slab's 4 methods with dispersion agree on the sign, and span 0.05 eV, or 19% of r²SCAN+rVV10's value. RPBE, without dispersion, has the opposite sign to r²SCAN+rVV10.", "zero_point_term_to_add_eV": {"r²SCAN+rVV10": -0.04}}], "notes": ["A separate search over sites and conformers found no product of this equation alone that lies more than 0.05 eV below this path's.", "No rate is given, since the barrier or the vibrations that were calculated don't support one."], "states": {"about": "All of these are r²SCAN+rVV10's, unless a key names another method. An atom's number is its place in the cell, and a bonded neighbour is any atom within about 1.3 times the sum of the covalent radii, which at a saddle can be a mere contact. Energies count from the surface before the step, with any arriving gas far away. An imaginary wavenumber is from DFT's curvature along a direction that the optimiser's model gave, so its size is a lower limit. Stiff vibrations are the harmonic ones above 1300 cm⁻¹, of the atoms around the reacting bonds alone. Bader's charges are left out where their basins were doubtful, and on a slab with covalent bonds between like atoms, where their signs can mislead. Löwdin's are on another scale, and are too positive by the electrons that their orbitals miss, as their mean shows. A slab's gap and edges are those of the whole thin slab at its k-points, surface states and underside included, so they aren't the material's own. Those points omit Γ, so they can overstate even the slab's gap, and serve only to compare states. Where a molecule has no bound empty level, its LUMO is a state of its box. The dipole is the whole cell's, and is positive where its positive end is on top.", "in_order": [{"state": "the surface before the step", "is": "a minimum", "stiff_vibrations_per_cm": [2186], "bonded_neighbours_Å": {"Ga57": "As54 2.43, As70 2.46, As49 2.50, As69 2.51", "As69": "H79 1.51, As66 2.49, Ga57 2.51, Ga64 2.51"}, "loewdin_charges_e": {"Ga57": 0.07, "As69": 0.15, "mean of all atoms": 0.03}, "gap_eV": {"r²SCAN+rVV10": 1.52, "HSE06-D3(BJ)": 1.95}, "band_edges_from_the_vacuum_eV": {"r²SCAN+rVV10": {"highest_filled": -5.05, "lowest_empty": -3.53}, "HSE06-D3(BJ)": {"highest_filled": -5.25, "lowest_empty": -3.29}}, "dipole_e_Å": 0.02}, {"state": "the first arriving gas", "is": "a molecule of HF", "lengths_Å": {"F81–H82": 0.92}, "stiff_vibrations_per_cm": [4095], "bonded_neighbours_Å": {"F81": "H82 0.92", "H82": "F81 0.92"}, "loewdin_charges_e": {"F81": -0.46, "H82": 0.53, "mean of all atoms": 0.04}, "homo_lumo_gap_eV": {"r²SCAN+rVV10": 9.73, "HSE06-D3(BJ)": 10.74}}, {"state": "the second arriving gas", "is": "a molecule of NH₃", "lengths_Å": {"N83–H84": 1.01}, "stiff_vibrations_per_cm": [1670, 1671, 3475, 3592, 3594], "bonded_neighbours_Å": {"N83": "H86 1.01, H84 1.01, H85 1.01", "H84": "N83 1.01"}, "loewdin_charges_e": {"N83": -0.82, "H84": 0.33, "mean of all atoms": 0.04}, "homo_lumo_gap_eV": {"r²SCAN+rVV10": 6.23, "HSE06-D3(BJ)": 6.76}}, {"state": "the adsorbed complex", "is": "a minimum off the path, the lowest that was found with the gas whole, which may lie at another site", "lengths_Å": {"N83–H82": 1.47, "F81–H82": 1.02, "N83–H84": 1.02, "F81–As70": 2.83, "F81–As65": 2.89}, "stiff_vibrations_per_cm": [1653, 1656, 2135, 2190, 3415, 3527, 3578], "bonded_neighbours_Å": {"As65": "H77 1.51, As68 2.48, Ga61 2.51, Ga60 2.51", "As70": "Ga58 2.46, Ga57 2.46, As71 2.49", "F81": "H82 1.02", "H82": "F81 1.02", "N83": "H86 1.01, H84 1.02, H85 1.02", "H84": "N83 1.02"}, "loewdin_charges_e": {"As65": 0.19, "As70": -0.07, "F81": -0.51, "H82": 0.41, "N83": -0.69, "H84": 0.34, "mean of all atoms": 0.03}, "gap_eV": {"r²SCAN+rVV10": 1.52, "HSE06-D3(BJ)": 1.95}, "dipole_e_Å": 0.41}, {"state": "the path's start", "is": "a minimum", "energy_eV": -0.46, "lengths_Å": {"Ga57–F81": 1.91, "N83–H82": 1.08, "As69–H84": 2.49, "F81–H82": 1.47, "N83–H84": 1.04}, "other_bonds_since_the_reactants": "Ga57–As69 parted"}, {"state": "the saddle", "is": "a saddle", "energy_eV": -0.18, "lengths_Å": {"Ga57–F81": 1.84, "N83–H82": 1.01, "As69–H84": 1.65, "F81–H82": 2.2, "N83–H84": 1.54}, "angles_deg": {"H82–F81–Ga57": 119, "F81–H82–N83": 115, "H84–N83–H82": 99, "N83–H84–As69": 168}, "imaginary_wavenumber_per_cm": 294, "stiff_vibrations_per_cm": [1614, 1655, 2161, 3424, 3543, 3598], "bonded_neighbours_Å": {"Ga57": "F81 1.84, As49 2.44, As70 2.46, As54 2.46", "As69": "H79 1.52, H84 1.65, As66 2.45, Ga64 2.62", "F81": "Ga57 1.84", "H82": "N83 1.01", "N83": "H85 1.01, H82 1.01, H86 1.02", "H84": "As69 1.65"}, "loewdin_charges_e": {"Ga57": 0.41, "As69": 0.19, "F81": -0.54, "H82": 0.35, "N83": -0.68, "H84": 0.14, "mean of all atoms": 0.03}, "gap_eV": {"r²SCAN+rVV10": 1.46, "HSE06-D3(BJ)": 1.9}, "dipole_e_Å": 0.45, "other_bonds_since_the_reactants": "Ga57–As69 parted"}, {"state": "the path's end", "is": "a minimum", "energy_eV": -0.51, "lengths_Å": {"Ga57–F81": 2.07, "N83–H82": 1.01, "As69–H84": 1.52, "F81–H82": 2.2, "N83–H84": 3.14}, "stiff_vibrations_per_cm": [1649, 1660, 2144, 2164, 3450, 3577, 3578], "bonded_neighbours_Å": {"Ga57": "F81 2.07, As54 2.41, As49 2.46, As70 2.51", "As69": "H84 1.52, H79 1.52, As66 2.47", "F81": "Ga64 2.04, Ga57 2.07", "H82": "N83 1.01", "N83": "H85 1.01, H86 1.01, H82 1.01", "H84": "As69 1.52"}, "loewdin_charges_e": {"Ga57": 0.34, "As69": 0.14, "F81": -0.47, "H82": 0.3, "N83": -0.79, "H84": 0.0, "mean of all atoms": 0.03}, "gap_eV": {"r²SCAN+rVV10": 1.52, "HSE06-D3(BJ)": 1.95}, "dipole_e_Å": -0.17, "other_bonds_since_the_reactants": "Ga64–F81 formed, and Ga57–As69 and Ga64–As69 parted"}, {"state": "the surface after the step", "is": "a minimum", "lengths_Å": {"Ga57–F81": 2.05, "As69–H84": 1.52}, "stiff_vibrations_per_cm": [2137, 2156], "bonded_neighbours_Å": {"Ga57": "F81 2.05, As54 2.41, As49 2.46, As70 2.51", "As69": "H84 1.52, H79 1.52, As66 2.46", "F81": "Ga64 2.04, Ga57 2.05", "H84": "As69 1.52"}, "loewdin_charges_e": {"Ga57": 0.37, "As69": 0.11, "F81": -0.47, "H84": 0.0, "mean of all atoms": 0.03}, "gap_eV": {"r²SCAN+rVV10": 1.52, "HSE06-D3(BJ)": 1.95}, "band_edges_from_the_vacuum_eV": {"r²SCAN+rVV10": {"highest_filled": -5.12, "lowest_empty": -3.61}, "HSE06-D3(BJ)": {"highest_filled": -5.33, "lowest_empty": -3.38}}, "dipole_e_Å": -0.03, "other_bonds_since_the_reactants": "Ga64–F81 formed, and Ga57–As69 and Ga64–As69 parted"}, {"state": "the leaving gas", "is": "a molecule of NH₃", "lengths_Å": {"N83–H82": 1.01}, "stiff_vibrations_per_cm": [1669, 1669, 3474, 3591, 3592], "bonded_neighbours_Å": {"H82": "N83 1.01", "N83": "H82 1.01, H86 1.01, H85 1.01"}, "loewdin_charges_e": {"H82": 0.33, "N83": -0.82, "mean of all atoms": 0.04}, "homo_lumo_gap_eV": {"r²SCAN+rVV10": 6.23, "HSE06-D3(BJ)": 6.76}}]}, "structures": {"about": "Positions in Å of the reacting groups and the atoms that hold them, with the vacuum along +z. The minima and saddles are r²SCAN+rVV10's. The slab is periodic in its plane, so two bonded atoms may be printed a cell apart.", "the path's start": "As49 7.22 4.22 15.71; As54 4.22 6.92 15.63; Ga57 5.91 5.80 17.02; Ga64 2.52 3.09 17.31; As66 1.43 6.86 18.68; As69 2.85 4.90 19.12; As70 6.61 7.59 18.57; H79 1.72 4.29 19.93; F81 5.60 4.34 18.22; H82 5.88 4.59 19.64; N83 5.80 5.00 20.63; H84 4.77 5.13 20.70; H85 6.16 4.39 21.35; H86 6.26 5.91 20.62", "the saddle": "As49 7.20 4.23 15.75; As54 4.23 6.93 15.61; Ga57 5.86 5.79 17.06; Ga64 2.51 2.97 17.22; As66 1.43 6.90 18.69; As69 2.72 4.85 19.04; As70 6.60 7.58 18.59; H79 1.70 4.30 20.02; F81 5.30 4.40 18.14; H82 5.83 4.43 20.27; N83 5.32 5.11 20.84; H84 3.99 5.11 20.07; H85 5.33 4.84 21.81; H86 5.78 6.01 20.72", "the path's end": "As49 7.12 4.18 15.86; As54 4.13 7.04 15.55; Ga57 5.56 5.72 16.97; Ga64 2.75 2.93 16.98; As66 1.18 7.27 18.70; As69 2.57 5.61 19.88; As70 6.50 7.41 18.57; H79 2.39 6.32 21.21; F81 4.17 4.29 17.52; H82 5.31 3.74 19.32; N83 5.79 3.86 20.20; H84 3.89 6.31 19.64; H85 6.47 3.12 20.30; H86 6.30 4.74 20.16"}, "notes_on_the_results": {"doubts": ["The path's start lies 0.69 eV above the adsorbed complex. No path up to it was converged, so a higher saddle may lie there.", "At the path's start F81–H82 parted already. No saddle was located for that, and one may lie higher.", "Another proposed path, which might be lower, came to nothing in DFT. It reacted in another way first.", "By the path's start As69 has already moved by over 1 Å, with Ga57–As69 parted. No saddle was located for that, and one may lie higher."]}, "run_times": ["search for the step's paths with the learned potential PET-MAD and D3(BJ) (86 atoms): 1,972 s on 16 vCPUs (AMD EPYC).", "starts for a second search with the learned potential PET-MAD and D3(BJ) (86 atoms): 293 s on 8 vCPUs (AMD EPYC).", "searches for saddles and their ends with a learned potential, and not DFT (86 atoms): 88 s on one shared H100.", "single points on a second search's paths with the learned potential PET-MAD and D3(BJ) (86 atoms): 161 s on 4 vCPUs (Intel Xeon).", "r²SCAN+rVV10 relaxation, with the learned potential PET-MAD choosing the steps, 11 runs (80 to 86 atoms): 96 to 364 s each on 16 vCPUs (AMD EPYC, Intel Xeon).", "r²SCAN+rVV10 single point, with a search for lower electronic states, 14 runs (80 to 86 atoms): 210 to 543 s each on 16 vCPUs (AMD EPYC, AMD EPYC 9755, Intel Xeon, Intel Xeon 6975P-C).", "r²SCAN+rVV10 relaxation of a molecule in the DFT code, with the learned potential PET-MAD choosing the steps, 4 runs (2 to 4 atoms): 11 to 24 s each on 8 vCPUs (AMD EPYC).", "r²SCAN+rVV10 single point of a molecule in the DFT code, with a search for lower electronic states, 4 runs (2 to 4 atoms): 17 to 21 s each on 8 vCPUs (AMD EPYC).", "r²SCAN+rVV10 search for saddles and their ends in the DFT code, with the learned potential PET-MAD choosing the steps (86 atoms): 11,634 s on 16 vCPUs (Intel Xeon).", "search for the lowest product with the learned potential PET-MAD and D3(BJ), 2 runs (82 to 86 atoms): 177 to 187 s each on 16 vCPUs (Intel Xeon).", "first guesses at the step's saddles with the learned potential PET-MAD and D3(BJ) (82 atoms): 229 s on 16 vCPUs (AMD EPYC).", "relaxations with a learned potential, and not DFT (82 atoms): 51 s on one shared H100.", "checks of the proposed structures with the learned potential PET-MAD and D3(BJ) (82 atoms): 23 s on 8 vCPUs (Intel Xeon).", "rev-vdW-DF2 single point of a molecule in the DFT code, with a search for lower electronic states, 3 runs (2 to 4 atoms): 9 to 15 s each on 8 vCPUs (AMD EPYC).", "RPBE single point of a molecule in the DFT code, with a search for lower electronic states, 3 runs (2 to 4 atoms): 6 to 8 s each on 8 vCPUs (AMD EPYC).", "HSE06-D3(BJ) single point of a molecule in the DFT code, with a search for lower electronic states, 3 runs (2 to 4 atoms): 10 to 13 s each on 8 vCPUs (AMD EPYC).", "ωB97M-V single point of a molecule in the DFT code, with a search for lower electronic states, 3 runs (2 to 4 atoms): 30 to 43 s each on 8 vCPUs (AMD EPYC).", "rev-vdW-DF2 single point, with a search for lower electronic states (80 atoms): 160 s on 16 vCPUs (AMD EPYC).", "RPBE single point, with a search for lower electronic states (80 atoms): 122 s on 16 vCPUs (AMD EPYC).", "HSE06-D3(BJ) single point, with a search for lower electronic states (80 atoms): 29 s on one H100.", "ωB97M-V single point, with a search for lower electronic states (80 atoms): 96 s on one H100.", "rev-vdW-DF2 single points on 4 structures in the DFT code, with a search for lower electronic states (86 atoms): 1,603 s on 16 vCPUs (Intel Xeon).", "RPBE single points on 4 structures in the DFT code, with a search for lower electronic states (86 atoms): 616 s on 16 vCPUs (AMD EPYC).", "HSE06-D3(BJ) single points on 4 structures in the DFT code, with a search for lower electronic states (86 atoms): 121 s on one H100.", "ωB97M-V single points on 4 structures in the DFT code, with a search for lower electronic states (86 atoms): 378 s on one H100.", "r²SCAN+rVV10 force constants by finite differences in the DFT code, 5 runs (80 to 86 atoms): 1,188 to 3,474 s each on 16 vCPUs (AMD EPYC, AMD EPYC 9755).", "r²SCAN+rVV10 force constants by finite differences in the DFT code, 3 runs (2 to 4 atoms): 25 to 72 s each on 8 vCPUs (AMD EPYC)."]}